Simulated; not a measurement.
{"formula": "Hg4GeS6", "space_group": "Cc", "property": "refractive index and optical absorption", "method": {"name": "r²SCAN+rVV10 by independent particles, moved to HSE06's gap, without excitons, local fields, phonons or spin–orbit coupling", "program": "dft", "known_error": "In our tests on 54 crystals with direct gaps over 1.2 eV, it missed the refractive index measured below the gap by 3% on average, while Abbe numbers were about a quarter too high, and absorption near the edge was often only half the measured."}, "notes": ["The onsets share the error of HSE06's gap. In our tests on 150 semiconductors to which it gave 1 to 4 eV, HSE06 missed the measured gap by 0.3 eV on average, and was up to about 1 eV too narrow in ionic ones.", "The remaining notes are on the crystal's structure and ground state.", "Without spin–orbit coupling, a narrow gap in r²SCAN+rVV10 of a compound of Sb, Te, Hg or Tl can be too wide as well as too narrow."], "caution": "Some of these results are doubtful; see the notes after them.", "values": {"refractive_index_at_long_wavelengths": 2.77, "electronic_permittivity": 7.67, "refractive_index_at_589_nm": 2.9, "refractive_index_at_589_nm_by_polarisation": {"at 35° from c": 2.84, "along b": 2.9, "at 54° from a": 2.95}, "birefringence_at_long_wavelengths": 0.05, "birefringence_at_589_nm": 0.112, "abbe_number": null, "onset_of_direct_absorption_at_1_per_μm_eV": 1.19, "onset_above_band_gap_eV": 0.06, "onset_of_direct_absorption_at_10_per_μm_eV": 2.68, "direct_absorption_at_589_nm_per_μm": 7.2, "efficiency_of_an_ideal_solar_cell_0.5_μm_thick_by_direct_absorption_percent": 30.9}, "structure": {"cell": {"a": 12.372, "b": 7.196, "c": 12.381, "beta": 109.43}, "sites": [["Hg", "4a", 0, 0.0618, 0], ["Hg", "4a", 0.1316, 0.3007, 0.3439], ["Hg", "4a", 0.3121, 0.3803, 0.6938], ["Hg", "4a", 0.3328, 0.0965, 0.0068], ["Ge", "4a", 0.0603, 0.2358, 0.755], ["S", "4a", 0.1058, 0.484, 0.6721], ["S", "4a", 0.1358, 0.2797, 0.9417], ["S", "4a", 0.1385, 0.0083, 0.2049], ["S", "4a", 0.319, 0.2522, 0.5052], ["S", "4a", 0.3731, 0.2583, 0.2048], ["S", "4a", 0.4421, 0.2647, 0.8853]], "relaxed_in": "r²SCAN+rVV10", "starting_structure": "a calculated one from the Materials Project"}, "ground_state": {"method": "r²SCAN+rVV10", "program": "dft", "energy_above_hull_meV_per_atom": 18, "magnetic_order": "none"}, "notes_on_the_results": {"notes": ["Every transition is moved up by 0.57 eV, which makes the least direct gap 1.13 eV, as in HSE06. That is also its band gap.", "The transition across r²SCAN+rVV10's least direct gap, at Γ, is allowed: its Kane energy 2|p|²/m is 2.02 eV, as a mean over polarisations.", "Some polarisation reaches 1 per μm at 1.14 eV, and at 1.33 eV all of them do, a spread of 0.19 eV. The first polarisation lies at 29° from c and the last at 50° from a, 88° apart.", "Up to 8 eV, the mean ε₂, smoothed by 0.1 eV, has peaks of 8.7 at 4.3 eV and 8.1 at 7.5 eV.", "Light of 589 nm lies above the direct gap, so the index there is the real part of a complex one, which we haven't tested and which can change fast with the wavelength. The mean index rises by 0.0276 from 656 to 486 nm, for an Abbe number of 68.9, which doesn't count, since the crystal absorbs at or near those wavelengths.", "Sunlight (AM1.5G) offers 43.4 mA/cm² above the band gap of 1.13 eV, of which a film 500 nm thick on a mirror, with no reflection at its front, absorbs 40.2. With only the radiative loss of a perfect absorber with that gap, a film's efficiency would be 30.9%. That is as uncertain as the absorption near the edge.", "The shift exceeds the gap that it corrects, so the strength of the absorption near the edge is uncertain. If p, d or f levels of Hg form a band edge, spin–orbit coupling mixes them, which can shrink the spread between polarisations."]}, "run_times": {"this_property": ["HSE06 single point (22 atoms, 32 k-points): 43 s on 32 vCPUs (AMD EPYC).", "r²SCAN+rVV10 single point with independent-particle optics (22 atoms, 64 k-points, 226 bands, k·p interpolation between the k-points): 59 s on 16 vCPUs (AMD EPYC).", "r²SCAN+rVV10 single point with independent-particle optics (22 atoms, 64 k-points, 1 k-point for the optics, 33 empty bands): 41 s on 16 vCPUs (AMD EPYC).", "Together these used 50 vCPU-minutes."]}}